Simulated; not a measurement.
{"material": "amorphous Si₅₃B₄₇ oxide", "nominal_atomic_percent": {"B": 17.0, "O": 63.83, "Si": 19.17}, "how_its_cells_were_made": "The learned potential PET-MAD-S 1.6 cooled 6 melts of about 100 atoms (starting temperature 4400 to 4500 K) at 120 K/ps, with its pressure corrected to DFT's, to 45% of their starting temperature, and then to 300 K in a few ps. VASP, in r²SCAN+rVV10 without spin, then relaxed each glass's atoms and volume at 0 K. Springs kept the hot anions from pairing. So fast a quench leaves more disorder than a real glass has, and the composition may really crystallise or unmix.", "cell": "Number 4 of 6. One cell's values scatter about the glass's.", "atoms_in_the_cell": {"B": 18, "O": 65, "Si": 19}, "structure": {"method": "A learned potential's quench, last relaxed in r²SCAN+rVV10 by our DFT code.", "cubic_cell_side_angstrom": 11.524, "positions_angstrom": {"B": [[10.07, 0.42, 3.87], [6.21, 6.59, 0.67], [3.51, 8.75, 10.0], [9.21, 0.62, 11.04], [8.75, 2.93, 0.41], [10.74, 6.79, 0.53], [10.78, 4.06, 6.22], [10.4, 2.89, 4.1], [9.96, 6.33, 7.01], [6.29, 0.6, 2.21], [1.29, 3.0, 7.13], [9.48, 9.63, 3.28], [6.72, 3.09, 10.4], [3.43, 10.95, 8.73], [4.22, 3.46, 4.01], [5.38, 7.07, 9.87], [1.74, 8.62, 5.39], [2.7, 7.76, 3.22]], "O": [[9.0, 8.77, 2.36], [5.85, 10.89, 10.53], [2.46, 7.81, 4.57], [9.51, 1.83, 0.08], [11.12, 6.91, 7.36], [6.85, 9.02, 4.05], [6.87, 5.13, 7.15], [0.47, 8.62, 9.14], [6.29, 6.8, 10.85], [4.29, 10.66, 7.72], [0.48, 0.14, 9.74], [4.74, 3.76, 7.89], [1.67, 8.33, 6.73], [2.77, 8.87, 2.41], [7.25, 6.96, 1.49], [4.82, 1.47, 6.54], [10.36, 3.0, 5.45], [6.46, 0.18, 3.51], [4.56, 3.77, 5.29], [9.57, 7.45, 0.24], [2.57, 2.89, 6.72], [10.03, 11.09, 11.32], [3.2, 11.52, 2.25], [5.15, 6.19, 8.86], [2.95, 6.52, 2.68], [1.0, 9.65, 4.86], [9.51, 10.99, 3.03], [5.27, 6.9, 3.68], [6.0, 1.97, 10.08], [3.67, 2.23, 3.72], [10.86, 5.85, 1.52], [0.71, 9.69, 0.0], [6.7, 4.19, 9.61], [2.58, 7.97, 10.59], [10.82, 3.96, 3.35], [2.81, 2.35, 1.23], [1.64, 2.4, 10.43], [4.78, 8.3, 9.84], [7.68, 6.39, 4.75], [0.43, 3.44, 1.02], [10.89, 9.56, 6.91], [10.7, 0.05, 5.04], [9.9, 5.07, 6.46], [9.98, 9.13, 4.46], [10.03, 1.72, 3.47], [5.03, 9.81, 1.31], [6.22, 7.56, 6.19], [3.1, 10.02, 9.66], [9.3, 3.87, 1.2], [0.52, 4.04, 6.72], [8.21, 0.46, 10.13], [2.89, 0.68, 8.8], [4.49, 10.04, 3.93], [0.32, 7.08, 11.33], [7.05, 0.0, 1.24], [0.73, 0.76, 0.74], [7.48, 3.12, 0.0], [5.32, 1.48, 1.84], [7.47, 9.18, 0.23], [6.14, 10.78, 5.88], [0.77, 2.08, 7.99], [8.76, 6.98, 7.15], [4.43, 4.36, 3.02], [5.09, 6.03, 1.18], [6.58, 0.33, 8.16]], "Si": [[5.43, 0.08, 7.06], [8.34, 8.1, 1.07], [10.77, 4.25, 1.76], [4.46, 5.93, 2.67], [1.0, 8.36, 10.64], [6.48, 7.51, 4.55], [0.12, 11.17, 11.25], [5.86, 4.81, 8.37], [6.33, 10.29, 0.44], [1.46, 1.32, 9.24], [3.85, 10.05, 2.44], [0.27, 8.36, 7.58], [1.37, 2.25, 0.5], [6.66, 0.53, 9.74], [4.17, 2.94, 6.63], [11.01, 10.01, 5.36], [6.01, 10.39, 4.35], [7.43, 6.44, 6.4], [3.74, 1.53, 2.26]]}}, "density": {"method": "The volume that VASP's r²SCAN+rVV10 gave after the learned potential's quench.", "known_error": "It was 4% from the measured density (root mean square) in 45 oxide glasses and dense films.", "g_per_cm3": 1.92}, "thermal_conductivity": {"method": "Calculated by the harmonic theory of Allen and Feldman, in r²SCAN+rVV10 without spin, by our plane-wave PAW DFT code. That relaxed the cell's atoms again at its volume, to 0.003 eV/Å, and found its force constants by perturbation theory, at 500 eV and Γ. They were interpolated to 4×4×4 wavevectors, with the long-ranged forces of the Born charges. A mode's diffusivity sums its couplings to the others by the heat flux, and we gave that sum's delta function a Gaussian's standard deviation of 1.8 meV, which is four spacings of the lower half of the modes. The modes have Bose–Einstein statistics, and the structure is frozen at every temperature. Anharmonicity, the long free paths of sound waves, any electrons' heat and a film's interfaces are left out.", "known_error": "It usually reads low, and it failed its check on films. For about 55 bulk oxide glasses at room temperature, it gave a median 0.8 of the measured value, and 0.65 to 1.1 for eight in ten. About a quarter of those were measured as diffusivities, which we multiplied by our own heat capacities. For 19 oxide and nitride films the median was 0.8 too, but that range was 0.5 to 1.6, and it predicted the changes between one laboratory's films no better than assuming none. In–Zn and In–Ga–Zn oxides read 0.45 to 0.75, and no oxide of Hf or Zr could be checked. Other temperatures are nearly unchecked, and the cold values can be much lower still, as Si₃N₄'s was at 100 K.", "at_300_k_w_per_m_k": 0.636, "along_x_y_and_z_at_300_k_w_per_m_k": [0.547, 0.722, 0.639], "by_temperature_w_per_m_k": {"100 K": 0.322, "150 K": 0.433, "200 K": 0.518, "250 K": 0.583, "300 K": 0.636, "400 K": 0.715, "500 K": 0.77, "600 K": 0.809}}, "dielectric_response": {"method": "Perturbation theory in r²SCAN+rVV10 by our DFT code, on a shifted 2×2×2 mesh, with the ions' part from the harmonic modes at Γ. One soft mode can dominate that part in a cell.", "known_error": "These weren't themselves checked against measurements. In 356 oxide cells both constants were a median 2% above those of a method in VASP, whose static constant erred by about 25% against measured oxides. That one was 1.6 to 1.8 times too high for five of nine films with much La or Zr, and only 0.4 to 0.6 of the four highest measured constants, those of Nb₂O₅, SrTa₂O₆, LaLuO₃ and a bismuth borate.", "electronic_dielectric_constant": 2.05, "static_dielectric_constant": 3.31, "mean_born_charges_e": {"B": 2.21, "O": -1.54, "Si": 3.18}}, "run_times": ["r²SCAN+rVV10 relaxation, perturbation theory with a field and Allen–Feldman sums in our DFT code (102 atoms): 461 s on 16 vCPUs (AMD EPYC)."]}